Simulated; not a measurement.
{"title": "On LaF₃(0001), one La atom takes 1 tfac in exchange for the surface's halide", "sort": "ligand exchange", "process": "A model of a step in thermal atomic layer etching. Materials and reagents are varied systematically, so this pair needn't be a known or workable etch.", "surface": "LaF₃(0001). The reacting atom is one of the top La atoms, chosen for its low coordination. It starts with 9 F as neighbours, of which no F is terminal.", "notation": "Each energy is that of its equation's right side less the left, so it's negative where energy is released. What isn't in square brackets is a gas. tfac is trifluoroacetylacetonate.", "series": [{"series": "On fluorides and fluorinated surfaces, a metal atom takes 1 tfac in exchange for the surface's halide", "what_changes": "the surface", "here": "LaF₃(0001)"}, {"series": "On LaF₃(0001), one La atom takes 1 of an anionic ligand in exchange for the surface's halide", "what_changes": "the ligand", "here": "tfac"}, {"series": "On LaF₃(0001), one La atom takes one tfac after another", "what_changes": "their number", "here": 1}], "method": {"slab": "The slab was cut from the crystal, at r²SCAN+rVV10's lattice, as a stoichiometric and nonpolar one whose ending the learned potential PET-MAD chose. Both its sides were relaxed in r²SCAN+rVV10 before its lowest atoms were held. For this record DFT relaxed all but the 24 held atoms of the slab's 108 (La₂₇F₈₁), in a periodic cell of 12.39 by 12.39 Å at 60° (1.33 nm²) that is 30 Å high.", "dft": "Plane-wave PAW DFT in our DFT code, with a cutoff of 570 eV (around which the plane waves fade out), the Γ point alone, Gaussian smearing of 0.02 eV and a dipole correction. Each gas is one molecule in a box, at the same cutoff. Structures were converged on r²SCAN+rVV10's own forces, to 0.03 eV/Å unless a doubt says otherwise, by our optimiser, in which a learned potential only chooses the next point. Each energy is then a single point with a search for lower electronic states, magnetic ones included. The values in HSE06-D3(BJ), rev-vdW-DF2, RPBE and ωB97M-V are such single points on r²SCAN+rVV10's structures, and not those methods' own minima or saddles. RPBE has no dispersion term, so can put a state that dispersion binds, as it does a large adsorbed molecule, far too high.", "search": "Each changed surface was searched with the potential PET-MAD-S 1.6, learned from r²SCAN without spin, with D3(BJ) added, in 144 to 480 relaxations from random starts, short hot dynamics, ligands placed anew and hops of anions. Only forms in which every ligand is whole and bonded to the reacting atom, and no other metal atom has moved by over 1.6 Å, were counted. Those counts include a deeper search, from new starts and with more moves of anions, for the surface without its La atom and 3 F. The vacancy was also searched without the limit on moves, which gained 0.1 eV at most. Molecules' shapes and spins were searched with the learned potential OrbMol-v2. DFT relaxed the lowest one or few of each, and its own lowest is given. A lower form may exist.", "crystal": "The bulk crystal is LaF₃ in the space group P-3c1, relaxed in r²SCAN+rVV10, with a 4×4×3 mesh of k-points."}, "known_errors": ["This sort missed our check against the temperatures at which chlorosilanes and TiCl₄ begin to etch fluoride powders, which tests only an order. Over 17 cases, the energy of an atom's whole removal from one flat face in r²SCAN+rVV10 put 28 of 38 like pairs (74%) in the measured order, where the mark was 75% and chance gives 50%. Those cases rest on seven slabs, and no other ligand or sort of surface was tested.", "A search with twice the effort and another seed led DFT to a form of one of the changed surfaces over 0.1 eV lower in 11 of 46 repeated cases (by up to 1.33 eV). Those repeats were made without any deeper search. On halides, slabs with 1.5 to 2.1 times the atoms changed 12 cases' energies by 0.076 eV on average (2.1% of their mean size), and by at most 0.22. VASP, on the same structures and where it found the same total moments, changed 26 cases' energies by 0.035 eV on average (1.3% of their mean size), and by at most 0.18. A finer k-mesh changed 24 cases' energies by 0.007 eV on average (0.2% of their mean size), and by at most 0.08.", "With two or more ligands on the atom, one search alone can miss a far lower form. ", "Molecules and crystals passed our check of the changes between like cases, against measured or tabulated enthalpies, which include the vibrations that these energies lack. r²SCAN+rVV10's mean errors, with their shares of the enthalpies' mean size, were 0.17 eV (5%) for 19 sublimations of halides, 0.10 eV (9%) for 13 gaseous dimers and adducts, 0.31 eV (33%) for 9 gas reactions that each exchange two to four F for Cl (half of it from InF₃ alone) and 0.33 eV (35%) for 4 reactions that form gaseous acetylacetonates. In the first two groups its values mostly lie above the enthalpies. On r²SCAN+rVV10's structures the four shares were 4, 8, 50 and 52% in HSE06-D3(BJ); 11, 10, 39 and 46% in rev-vdW-DF2; 43, 42, 41 and 53% in RPBE; 4, 5, 35 and 24% in ωB97M-V.", "Energies are electronic ones, extrapolated to no smearing, with no zero-point, thermal or entropy terms and no spin–orbit coupling. They hold for this slab and coverage, and the slab's size wasn't varied for this case.", "These are differences between minima. No barrier was calculated, nor any decomposition of the ligands, and each gas is the one written molecule, though some would condense or form larger ones."], "values": [{"quantity": "energy to take up the last ligand from its acid", "definition": "[the starting surface] + Htfac → [the surface with 1 tfac on its La atom and 1 F fewer] + HF", "eV": {"r²SCAN+rVV10": -0.22, "HSE06-D3(BJ)": -0.27, "rev-vdW-DF2": -0.06, "RPBE": 0.72, "ωB97M-V": -0.33}, "agreement": "The 4 methods with dispersion agree on the sign, and span 0.27 eV, or 123% of r²SCAN+rVV10's value. RPBE, without dispersion, has the opposite sign to r²SCAN+rVV10."}, {"quantity": "energy for the atom to leave with its ligands", "definition": "[the surface with 1 tfac on its La atom and 1 F fewer] → [the surface without its La atom and 3 F] + LaF₂(tfac)", "eV": {"r²SCAN+rVV10": 6.1, "HSE06-D3(BJ)": 5.64, "rev-vdW-DF2": 5.04, "RPBE": 2.09, "ωB97M-V": 6.28}, "agreement": "The 4 methods with dispersion agree on the sign, and span 1.24 eV, or 20% of r²SCAN+rVV10's value. RPBE, without dispersion, has the same sign as r²SCAN+rVV10."}, {"quantity": "energy for the atom to leave as its plain halide", "definition": "[the starting surface] → [the surface without its La atom and 3 F] + LaF₃", "eV": {"r²SCAN+rVV10": 6.3, "HSE06-D3(BJ)": 5.88, "rev-vdW-DF2": 5.32, "RPBE": 3.04, "ωB97M-V": 6.5}, "agreement": "The 4 methods with dispersion agree on the sign, and span 1.18 eV, or 19% of r²SCAN+rVV10's value. RPBE, without dispersion, has the same sign as r²SCAN+rVV10."}, {"quantity": "energy of the whole removal from this site", "definition": "[the starting surface] + Htfac → [the surface without its La atom and 3 F] + LaF₂(tfac) + HF", "eV": {"r²SCAN+rVV10": 5.88, "HSE06-D3(BJ)": 5.38, "rev-vdW-DF2": 4.97, "RPBE": 2.81, "ωB97M-V": 5.95}, "agreement": "The 4 methods with dispersion agree on the sign, and span 0.98 eV, or 17% of r²SCAN+rVV10's value. RPBE, without dispersion, has the same sign as r²SCAN+rVV10."}, {"quantity": "energy of the whole removal from the bulk crystal", "definition": "[one La atom's share of the bulk crystal] + Htfac → LaF₂(tfac) + HF", "eV": {"r²SCAN+rVV10": 4.15, "HSE06-D3(BJ)": 3.91, "rev-vdW-DF2": 3.58, "RPBE": 2.15, "ωB97M-V": 4.18}, "agreement": "The 4 methods with dispersion agree on the sign, and span 0.60 eV, or 14% of r²SCAN+rVV10's value. RPBE, without dispersion, has the same sign as r²SCAN+rVV10."}], "states": {"about": "All of these are r²SCAN+rVV10's, unless a key names another method. An atom's number is its place in the cell, and a bonded neighbour is any atom within about 1.3 times the sum of the covalent radii. A slab's gap and edges are those of the whole thin slab at its k-points, surface states and underside included, so they aren't the material's own. Where a molecule has no bound empty level, its LUMO is a state of its box. The dipole is the whole cell's, and is positive where its positive end is on top. Numbers differ from state to state. Positions are those of the reacting atom, its ligands and their bonded neighbours, or of the atoms around a vacancy, with the vacuum along +z.", "each": [{"state": "the starting surface", "formula": "La₂₇F₈₁", "bonded_neighbours_Å": {"La27": "9 F at 2.37 to 2.97"}, "bonds_that_tie_it_to_the_surface_Å": {"La27": [2.37, 2.41, 2.42, 2.43, 2.48, 2.49, 2.51, 2.59, 2.97]}, "bader_charges_e": {"La27": 2.39}, "gap_eV": {"r²SCAN+rVV10": 6.93, "HSE06-D3(BJ)": 9.03}, "band_edges_from_the_vacuum_eV": {"r²SCAN+rVV10": {"highest_filled": -8.97, "lowest_empty": -2.04}, "HSE06-D3(BJ)": {"highest_filled": -10.04, "lowest_empty": -1.01}}, "dipole_e_Å": 0.01, "positions_Å": "La27 4.07 2.27 14.47; F65 6.55 1.16 13.26; F75 4.26 2.13 12.07; F83 3.93 4.47 13.26; F84 1.91 1.52 13.26; F85 4.13 0.00 13.67; F86 2.06 3.58 15.10; F87 6.19 3.58 14.66; F98 5.65 0.96 15.67; F99 2.54 0.83 15.67"}, {"state": "the surface with 1 tfac on its La atom and 1 F fewer", "formula": "La₂₇C₅H₄O₂F₈₃", "other_starts_relaxed_by_dft_lie_higher_by_eV": [0.0, 0.11, 0.12], "bonded_neighbours_Å": {"La27": "8 F at 2.42 to 2.96, O117 2.44, O108 2.65"}, "bonds_that_tie_it_to_the_surface_Å": {"La27": [2.42, 2.44, 2.45, 2.49, 2.51, 2.52, 2.64, 2.96]}, "ligands'_bonds_to_metal_atoms_Å": ["tfac: O108–La14 2.64, O108–La27 2.65, F112–La14 2.75, O117–La27 2.44"], "rise_from_its_starting_place_Å": 0.08, "bader_charges_e": {"La27": 2.39, "O108": -1.26, "O117": -1.22, "sum over the ligands": -0.78}, "gap_eV": {"r²SCAN+rVV10": 3.68, "HSE06-D3(BJ)": 4.56}, "band_edges_from_the_vacuum_eV": {"r²SCAN+rVV10": {"highest_filled": -6.48, "lowest_empty": -2.8}, "HSE06-D3(BJ)": {"highest_filled": -6.96, "lowest_empty": -2.4}}, "dipole_e_Å": 0.41, "positions_Å": "La14 2.17 -1.23 14.45; La27 4.14 2.33 14.55; F65 6.53 1.18 13.26; F75 4.24 2.12 12.07; F83 3.97 4.50 13.28; F84 1.93 1.44 13.40; F85 4.10 0.03 13.80; F86 2.04 3.60 15.07; F87 6.23 3.60 14.60; F98 5.77 0.91 15.68; O108 2.53 0.85 16.04; C109 2.37 0.85 17.32; C110 1.31 -0.15 17.78; F111 0.07 0.30 17.49; F112 1.46 -1.33 17.11; F113 1.34 -0.45 19.08; C114 2.94 1.64 18.28; C115 3.91 2.66 18.03; C116 4.47 3.40 19.21; O117 4.33 2.95 16.90; H118 2.64 1.46 19.30; H119 4.71 4.42 18.91; H120 3.80 3.40 20.07; H121 5.40 2.92 19.51"}, {"state": "Htfac", "formula": "C₅H₅O₂F₃", "bonded_neighbours_Å": {"H1": "O11 1.02"}, "bader_charges_e": {"H1": 0.65, "O11": -1.19}}, {"state": "HF", "formula": "HF", "bonded_neighbours_Å": {"H1": "F2 0.92"}, "bader_charges_e": {"H1": 0.72, "F2": -0.72}}, {"state": "the surface without its La atom and 3 F", "formula": "La₂₆F₇₈", "other_starts_relaxed_by_dft_lie_higher_by_eV": [0.05, 0.15], "bonded_neighbours_Å": {"F82": "La15 2.37, La26 2.47, La14 2.67", "F73": "La25 2.37, La26 2.58, La24 2.66", "F81": "La5 2.45, La24 2.46, La22 2.61", "F94": "La7 2.43, La19 2.55, La25 2.61", "F84": "La19 2.33, La22 2.37", "F83": "La7 2.31, La14 2.42", "F95": "La14 2.32, La15 2.37", "La15": "8 F at 2.37 to 2.96"}, "gap_eV": {"r²SCAN+rVV10": 6.39, "HSE06-D3(BJ)": 8.53}, "dipole_e_Å": 0.2, "positions_Å": "La15 0.14 2.26 14.46; F73 4.30 2.24 11.92; F81 4.04 4.77 13.41; F82 2.01 1.29 13.35; F83 4.10 -0.75 15.29; F84 -5.83 3.83 15.07; F94 6.53 1.07 13.49; F95 1.17 0.60 15.81"}, {"state": "LaF₂(tfac)", "formula": "LaC₅H₄O₂F₅", "bonded_neighbours_Å": {"La1": "F2 2.11, F3 2.11, O13 2.39, O4 2.41"}, "bader_charges_e": {"La1": 2.27, "F2": -0.75, "F3": -0.75, "O4": -1.25, "O13": -1.26}, "homo_lumo_gap_eV": {"r²SCAN+rVV10": 3.53, "HSE06-D3(BJ)": 4.37}, "positions_Å": "La1 7.90 9.65 10.72; F2 7.86 8.68 12.59; F3 6.19 10.76 10.17; O4 9.02 8.47 8.95; C5 10.11 8.63 8.34; C6 10.36 7.57 7.26; F7 11.52 7.73 6.61; F8 10.38 6.35 7.81; F9 9.38 7.60 6.35; C10 11.07 9.62 8.53; C11 10.95 10.65 9.49; C12 12.04 11.66 9.62; O13 9.96 10.77 10.27; H14 11.95 9.60 7.92; H15 12.41 11.66 10.64; H16 11.62 12.66 9.44; H17 12.86 11.49 8.93"}, {"state": "LaF₃", "formula": "LaF₃", "bonded_neighbours_Å": {"La1": "F2 2.10, F3 2.10, F4 2.10"}, "bader_charges_e": {"La1": 2.24, "F4": -0.75}}]}, "run_times": ["r²SCAN+rVV10 relaxation in our DFT code, with the learned potential PET-MAD choosing the steps, 11 runs (104 to 121 atoms): 36 to 291 s each on 16 vCPUs (AMD EPYC, Intel Xeon).", "r²SCAN+rVV10 single point in our DFT code, with a search for lower electronic states, 11 runs (104 to 121 atoms): 54 to 114 s each on 16 vCPUs (AMD EPYC).", "search for low forms with the learned potential PET-MAD and D3(BJ), 5 runs (104 to 121 atoms): 1,520 to 3,701 s each on 16 vCPUs (AMD EPYC, Intel Xeon).", "search for low forms with the learned potential PET-MAD and D3(BJ) (108 atoms): 1,878 s on 32 vCPUs (AMD EPYC).", "rev-vdW-DF2 single point in our DFT code, with a search for lower electronic states, 4 runs (104 to 121 atoms): 42 to 95 s each on 16 vCPUs (AMD EPYC, Intel Xeon).", "RPBE single point in our DFT code, with a search for lower electronic states, 4 runs (104 to 121 atoms): 34 to 61 s each on 16 vCPUs (AMD EPYC).", "HSE06-D3(BJ) single point in our DFT code, with a search for lower electronic states, 3 runs (104 to 121 atoms): 15 to 19 s each on one H100.", "ωB97M-V single point in our DFT code, with a search for lower electronic states, 3 runs (104 to 108 atoms): 33 to 36 s each on one H200.", "ωB97M-V single point in our DFT code, with a search for lower electronic states (121 atoms): 50 s on one H100.", "search for a molecule's low forms with the learned potential OrbMol-v2, 4 runs (2 to 17 atoms): 16 to 101 s each on 8 vCPUs (AMD EPYC).", "r²SCAN+rVV10 relaxation of a molecule in our DFT code, with the learned potential OrbMol-v2 choosing the steps, 4 runs (2 to 17 atoms): 12 to 68 s each on 16 vCPUs (AMD EPYC, Intel Xeon).", "r²SCAN+rVV10 single point of a molecule in our DFT code, with a search for lower electronic states, 2 runs (15 to 17 atoms): 43 to 103 s each on 16 vCPUs (AMD EPYC, AMD EPYC 9755).", "rev-vdW-DF2 single point of a molecule in our DFT code, with a search for lower electronic states, 2 runs (15 to 17 atoms): 20 to 65 s each on 16 vCPUs (AMD EPYC, AMD EPYC 9755).", "RPBE single point of a molecule in our DFT code, with a search for lower electronic states, 2 runs (15 to 17 atoms): 10 to 36 s each on 16 vCPUs (AMD EPYC, AMD EPYC 9755).", "HSE06-D3(BJ) single point of a molecule in our DFT code, with a search for lower electronic states (15 atoms): 19 s on one H200.", "ωB97M-V single point of a molecule in our DFT code, with a search for lower electronic states (15 atoms): 22 s on one H200.", "r²SCAN+rVV10 single point of a molecule in our DFT code, with a search for lower electronic states, 2 runs (2 to 4 atoms): 30 to 32 s each on 8 vCPUs (AMD EPYC).", "rev-vdW-DF2 single point of a molecule in our DFT code, with a search for lower electronic states, 2 runs (2 to 4 atoms): 18 to 22 s each on 8 vCPUs (AMD EPYC).", "RPBE single point of a molecule in our DFT code, with a search for lower electronic states, 2 runs (2 to 4 atoms): 9 to 13 s each on 8 vCPUs (AMD EPYC).", "HSE06-D3(BJ) single point of a molecule in our DFT code, with a search for lower electronic states, 2 runs (2 to 4 atoms): 19 to 27 s each on 8 vCPUs (AMD EPYC).", "ωB97M-V single point of a molecule in our DFT code, with a search for lower electronic states, 2 runs (2 to 4 atoms): 66 to 84 s each on 8 vCPUs (AMD EPYC).", "HSE06-D3(BJ) single point of a molecule in our DFT code, with a search for lower electronic states (17 atoms): 13 s on one H100.", "ωB97M-V single point of a molecule in our DFT code, with a search for lower electronic states (17 atoms): 28 s on one H100.", "HSE06-D3(BJ) single point in our DFT code, with a search for lower electronic states (104 atoms): 16 s on one H200.", "r²SCAN+rVV10 single point of the bulk crystal in our DFT code, with a search for lower electronic states (24 atoms): 11 s on 16 vCPUs (AMD EPYC).", "rev-vdW-DF2 single point of the bulk crystal in our DFT code, with a search for lower electronic states (24 atoms): 9 s on 16 vCPUs (AMD EPYC).", "RPBE single point of the bulk crystal in our DFT code, with a search for lower electronic states (24 atoms): 9 s on 16 vCPUs (AMD EPYC).", "HSE06-D3(BJ) single point of the bulk crystal in our DFT code, with a search for lower electronic states (24 atoms): 364 s on 16 vCPUs (AMD EPYC).", "ωB97M-V single point of the bulk crystal in our DFT code, with a search for lower electronic states (24 atoms): 36 s on one H200."]}